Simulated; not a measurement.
{"formula": "TlCoPuS3", "space_group": "P2_1/m", "property": "refractive index and optical absorption", "method": {"name": "r²SCAN by independent particles, moved to HSE06's gap, without excitons, local fields, phonons or spin–orbit coupling", "program": "dft"}, "notes": ["HSE06 can open a false gap in a magnetic chalcogenide, pnictide or intermetallic compound of V, Cr, Fe, Co or Ni that is really a metal, or make a real gap far too wide: in one of our tests three times the measured one.", "The remaining notes are on the crystal's structure and ground state.", "A partly filled 5f shell has several states in r²SCAN, and a calculation can end in one that is up to 0.1 eV per atom above the lowest, with another gap and another ranking of the magnetic orders.", "r²SCAN puts the filled 5f levels of plutonium too high and the empty ones too low, so the real gap may be much wider than r²SCAN's.", "r²SCAN can choose the wrong magnetic order, or give one to a crystal that really has none."], "caution": "Some of these results are doubtful; see the notes after them.", "values": {"refractive_index_at_589_nm": null, "onset_of_direct_absorption_at_1_per_μm_eV": null}, "structure": {"cell": {"a": 8.779, "b": 4.002, "c": 9.102, "beta": 107.24}, "sites": [["Tl", "2e", 0.1929, 0.25, 0.2136], ["Co", "2e", 0.0857, 0.25, 0.5815], ["Pu", "2e", 0.6753, 0.25, 0.159], ["S", "2e", 0.1176, 0.25, 0.8486], ["S", "2e", 0.5425, 0.25, 0.8432], ["S", "2e", 0.8163, 0.25, 0.4742]], "relaxed_in": "r²SCAN", "starting_structure": "a calculated one from the Alexandria database"}, "ground_state": {"method": "r²SCAN", "program": "dft", "energy_above_hull_meV_per_atom": 55, "magnetic_order": "antiferromagnetic"}, "notes_on_the_results": {"notes": ["The unshifted direct gap is under 0.15 eV. The dipoles grow as one over that gap, and a shift doesn't shrink them, so the absorption near the edge can be far too high. So none of the figures in these notes is given as a value.", "Optical spectrum by independent particles, in the DFT code with r²SCAN, without excitons, local fields, phonons or spin–orbit coupling. Every transition is moved up by 1.44 eV, which makes the least direct gap 1.56 eV, as in HSE06. The band gap in HSE06 is 1.48 eV, and without phonons nothing is absorbed between the two.", "The transition across r²SCAN's least direct gap is weak: its Kane energy 2|p|²/m is 0.02 eV, as a mean over polarisations. No transition at that point up to 3.0 eV higher has a mean Kane energy of 1 eV. But absorption is strong just above that gap, from transitions at other k-points, so this one doesn't describe the edge, which is given no Kane energy.", "Averaged over polarisations, absorption reaches 1 per μm (10⁴ cm⁻¹) at 1.56 eV, which is 0.08 eV above the band gap of 1.48 eV, and 10 per μm at 1.56 eV. At 589 nm (2.10 eV) it is 5.7 per μm.", "The polarisations' onsets lie close together: their spread, from where one reaches 1 per μm to where all do, is 0.06 eV.", "Up to 9 eV, the mean ε₂, smoothed by 0.1 eV, has peaks of 12 at 1.6 eV, 5.9 at 2.3 eV and 7.8 at 6.8 eV.", "With the ions held, the mean permittivity is 8.54 in the static limit, for a long-wave index of 2.92 and a birefringence of 0.944. At 589 nm the mean refractive index is 2.66 (2.50 at 38° from a, 2.57 at 28° from c and 2.90 at 38° from b), with a birefringence of 0.403. That photon's energy lies above the direct gap, so the index there is the real part of a complex one, and can change fast with the wavelength. The mean index doesn't rise from 656 nm to 486, where it is 2.82 and 2.78, so it has no Abbe number.", "Sunlight (AM1.5G) offers 29.6 mA/cm² above the band gap of 1.48 eV, of which a film 500 nm thick on a mirror, with no reflection at its front, absorbs 25.4 by direct transitions. With only the radiative loss of a perfect absorber with that gap, the film's efficiency would be 27.6%.", "The shift exceeds the gap that it corrects, so the strength of the absorption near the edge is uncertain. In a magnet one shift for all transitions is crude, and those within an ion's own shell, which colour many such crystals, are missing. Its magnetic order, with its orbitals, has less symmetry than the given structure, and so adds to any difference between polarisations. Domains, or warmth, would average that part out. With Tl and Pu, spin–orbit coupling could lower the edge by anything from almost nothing to about 1.2 eV, and no value from this spectrum is corrected for that. If p, d or f levels of Tl and Pu form a band edge, spin–orbit coupling mixes them, which can brighten a weak or forbidden transition, though not one that parity forbids. r²SCAN misplaces the f levels of Pu, so the transitions from or to them are unreliable.", "The remaining notes are on the crystal's structure and ground state.", "The ground state's moments on plutonium are the spins alone, without the orbital moments that spin–orbit coupling brings. The real moments on plutonium, and their order, may be quite different, or they may vanish.", "In its magnetic order, a distortion strains the crystal by up to 0.4% and shifts atoms by up to 0.02 Å, which is averaged out in the structure that is given."], "on_the_method": {"known_error": "Our tests don't cover a spectrum that fails its checks."}}, "run_times": {"this_property": ["HSE06 single point with band energies, 2 runs (24 atoms, 18 k-points, bands at 7 k-points, spin-polarised): 23 to 40 min each on 32 vCPUs (Intel Xeon).", "PBEsol+U single point, 2 runs (24 atoms, 8 k-points, spin-polarised): 64 s to 5.8 min each on 4 vCPUs (Intel Xeon).", "PBEsol+U search for the lowest filling of the orbitals (24 atoms, 8 k-points, spin-polarised, light settings): 6.6 min on 4 vCPUs (Intel Xeon).", "r²SCAN single point with independent-particle optics, 2 runs (24 atoms, 144 k-points, spin-polarised): 6.6 min (1 k-point for the optics, 99 empty bands) and 2.3 h (179 empty bands, k·p interpolation between the k-points) on 16 vCPUs (Intel Xeon).", "Together these used 72 vCPU-hours."]}}